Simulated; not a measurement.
{"formula": "Pd5Au5In2", "space_group": "C2/m", "property": "electric field gradients and quadrupole couplings", "method": {"name": "r²SCAN", "program": "our DFT code", "known_error": "These runs use's own PAW data, which differ from the ground state's."}, "notes": ["The gradients are for atoms at rest. Vzz is the tensor's principal value of largest size. A coupling is the size of eQVzz/h, for the isotope's tabulated quadrupole moment Q (Stone, IAEA, INDC(NDS)-0833, 2021). A site's number counts its element's sites in the structure's order.", "Spin–orbit coupling is left out, which can move the gradients at and beside Au and In. In our tests it moved some heavy elements' by next to nothing, and Bi's in Bi₂Se₃ by over half."], "caution": "Some of these results are doubtful; see the notes after them.", "structure": {"cell": {"a": 12.392, "b": 3.988, "c": 9.166, "beta": 117.73}, "sites": [["Pd", "2a", 0, 0, 0], ["Pd", "4i", 0.0817, 0, 0.7503], ["Pd", "4i", 0.1657, 0, 0.4987], ["Au", "2d", 0, 0.5, 0.5], ["Au", "4i", 0.2511, 0, 0.2541], ["Au", "4i", 0.3335, 0, 0.0005], ["In", "4i", 0.4174, 0, 0.7438]], "relaxed_in": "r²SCAN", "starting_structure": "a calculated one from the Alexandria database"}, "values": {"sites": {"Pd1": {"Vzz_1e21_V_per_m2": -6.78, "asymmetry": 0.0, "isotope": "105Pd", "quadrupole_coupling_size_MHz": 108, "highest_NQR_line_MHz": 32.5}, "Pd2": {"Vzz_1e21_V_per_m2": -2.43, "asymmetry": 0.52, "isotope": "105Pd", "quadrupole_coupling_size_MHz": 38.8, "highest_NQR_line_MHz": 11.1}, "Pd3": {"Vzz_1e21_V_per_m2": 3.28, "asymmetry": 0.99, "isotope": "105Pd", "quadrupole_coupling_size_MHz": 52.4, "highest_NQR_line_MHz": 13.9}, "Au1": {"Vzz_1e21_V_per_m2": 10.7, "asymmetry": 0.63, "Vzz_axis": "towards a neighbouring In", "isotope": "197Au", "quadrupole_coupling_size_MHz": 141, "highest_NQR_line_MHz": 75.2}, "Au2": {"Vzz_1e21_V_per_m2": -6.45, "asymmetry": 0.17, "Vzz_axis": "at 45° to its shortest bond (to Pd)", "isotope": "197Au", "quadrupole_coupling_size_MHz": 85.3, "highest_NQR_line_MHz": 42.8}, "Au3": {"Vzz_1e21_V_per_m2": -6.57, "asymmetry": 0.67, "Vzz_axis": "along b", "isotope": "197Au", "quadrupole_coupling_size_MHz": 87.0, "highest_NQR_line_MHz": 46.6}, "In": {"Vzz_1e21_V_per_m2": 3.44, "asymmetry": 0.14, "isotope": "115In", "quadrupole_coupling_size_MHz": 64.2, "highest_NQR_line_MHz": 10.7}}}, "ground_state": {"method": "r²SCAN", "program": "our DFT code", "energy_above_hull_meV_per_atom": 31, "magnetic_order": "none"}, "notes_on_the_results": {"notes": ["By Löwdin's projections in our DFT code, Au1's d orbitals hold 9.70 electrons, and dxy + dx²−y² − (dxz + dyz)/2 − dz² is +0.04, with z along the axis of Vzz; Au2's d orbitals hold 9.72 electrons, and dxy + dx²−y² − (dxz + dyz)/2 − dz² is −0.01, with z along the axis of Vzz; Au3's d orbitals hold 9.72 electrons, and dxy + dx²−y² − (dxz + dyz)/2 − dz² is −0.02, with z along the axis of Vzz. These counts move charge from anions to cations, so they compare only between sites with like neighbours, and to about 0.03 electron. A positive imbalance makes Vzz more positive, but uneven p orbitals, which aren't counted, often outweigh it.", "The gradient at Pd1, Pd2 and Pd3 is what is left of large parts that cancel. In our repeats of gradients over 0.3 × 10²¹ V/m² that passed our other checks, our DFT code's and VASP's sizes differed by over a quarter at 3 of 36 sites of Pd.", "The gradient at Au1, Au2 and Au3 is less sure than the known error says. Those of linear gold(I) were 11 to 38% too small, and those of square-planar gold(III) up to 1.9 mm/s off, most of all where the measured one is near zero.", "At Pd1, Pd2, Pd3 and In, a coarser mesh of k-points may change the gradient by up to a quarter, or by 0.04 × 10²¹ V/m² where it is small.", "Where the asymmetry is near 1, Vzz's sign and axis say little."]}, "run_times": {"this_property": ["Our DFT code, r²SCAN single point with electric field gradients (12 atoms, 960 k-points): 35 s on 16 vCPUs (Intel Xeon).", "Our DFT code, r²SCAN single point with electric field gradients on a coarser k-mesh as a check (12 atoms, 432 k-points): 56 s on 4 vCPUs (Intel Xeon).", "Our DFT code, r²SCAN single point (12 atoms, 432 k-points): 25 s on 16 vCPUs (AMD EPYC).", "Together these used 20 vCPU-minutes."]}}